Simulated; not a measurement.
{"series": "A molecule breaks one of a surface atom's bonds (the etchant: HF; the proton's relay: a group of the surface; the surface: β-Si₃N₄(0001) with 6.0 OH and 6.0 NH per nm²; the site: 1; the atom's end groups: (OH); the atom's bonds to the solid: 3; the kind of bond: one to the solid)", "what_changes": "the bond", "about": "These values are gathered from the members' own records, and the series may have further members that aren't given here. A pair of members is compared in the methods that have both. The methods disagree on it if two put it in opposite orders, each by more than any stated margin, and it's otherwise too close to tell if one is within that margin. Signs are counted likewise. A percentage is null where the mean size is within the margin. Agreement between methods doesn't show that they're right.", "quantities": [{"quantity": "the barrier from the lowest earlier minimum on the surface to the saddle, in eV", "methods_and_checks": ["Plane-wave PAW DFT on slabs in VASP 6.6.1, with no zero-point terms. A learned potential proposed the structures, r²SCAN+rVV10 converged them, and any other method is a single point on those. Where 17 saddles from the same search were set against experiments, mostly for small molecules on silicon and metals, r²SCAN+rVV10's energy from the gas was off by 0.38 eV on average (70% of their mean size), and too low in 16. Against seven measured activation energies of eliminations from silanes, halodisilanes and germanes in the gas, r²SCAN+rVV10 with zero-point terms was off by 0.18 eV on average (8%), and missed our mark on the changes between like reactions (0.28 eV off, or about 100% of their mean size). On those molecules ωB97M-V (7%) and CCSD(T) (5%) met our marks. The highest step of one atom's removal didn't predict the measured activation energies of eight whole etches of Si and SiO₂, and missed our mark. Three of those, all by halogens or their atoms, had a stage for which no path to a stable product was found, and the other five were off by 0.8 eV on average (about 80%). These checks, and any counts of repeated searches, are from calculations in our DFT code, another code. The quickest 26 of 28 steps that were searched afresh in both codes had the same sort of outcome, though in one a search found only a part of the path. Their r²SCAN+rVV10 barriers and other energies differed by a mean 0.018 eV (under 2%), and by at most 0.05 eV but for two reaction energies (0.13 and 0.28 eV), whose searches probably found different products. The other 2 weren't compared. RPBE has no dispersion term, so can put a state that dispersion binds, as it does a large adsorbed molecule, far too high. The methods' agreement is therefore also counted without it. A value “on a cluster” is a hybrid's on the slab, corrected to the named method on a cluster that is cut from it, and so isn't independent of that hybrid's."], "members": [{"member": "to *N (a back bond)", "note": "Its own record lists a doubt.", "r²SCAN+rVV10": 1.39, "CCSD(T) on a cluster": 1.63, "HSE06-D3(BJ)": 1.53, "rev-vdW-DF2": 1.33, "RPBE": 1.49, "ωB97M-V on a cluster": 1.57}, {"member": "to *NH (a back bond)", "note": "Its own record lists a doubt. The bond may stay as a dative one, so this is an addition across it.", "r²SCAN+rVV10": 1.06, "CCSD(T) on a cluster": 1.14, "HSE06-D3(BJ)": 1.18, "rev-vdW-DF2": 1.04, "RPBE": 1.33, "ωB97M-V on a cluster": 1.05}], "agreement": {"margin": 0.03, "all methods but CCSD(T) on a cluster and RPBE and ωB97M-V on a cluster": {"on_each_member's_sign": {"agree": 2, "disagree": 0}, "on_each_pair's_order": {"agree": 1, "disagree": 0}}, "all methods": {"on_each_member's_sign": {"agree": 2, "disagree": 0}, "on_each_pair's_order": {"agree": 1, "disagree": 0}}, "HSE06-D3(BJ) against r²SCAN+rVV10": {"on_each_member's_sign": {"agree": 2, "disagree": 0}, "on_each_pair's_order": {"agree": 1, "disagree": 0}, "mean_difference": 0.13, "mean_absolute_difference_as_percent_of_the_mean_size": 10.6, "mean_absolute_difference_in_changes_between_members_as_percent_of_their_mean_size": 6.1}, "rev-vdW-DF2 against r²SCAN+rVV10": {"on_each_member's_sign": {"agree": 2, "disagree": 0}, "on_each_pair's_order": {"agree": 1, "disagree": 0}, "mean_difference": -0.04, "mean_absolute_difference_as_percent_of_the_mean_size": 3.3, "mean_absolute_difference_in_changes_between_members_as_percent_of_their_mean_size": 12.1}, "CCSD(T) on a cluster against r²SCAN+rVV10": {"on_each_member's_sign": {"agree": 2, "disagree": 0}, "on_each_pair's_order": {"agree": 1, "disagree": 0}, "mean_difference": 0.16, "mean_absolute_difference_as_percent_of_the_mean_size": 13.1, "mean_absolute_difference_in_changes_between_members_as_percent_of_their_mean_size": 48.5}, "RPBE against r²SCAN+rVV10": {"on_each_member's_sign": {"agree": 2, "disagree": 0}, "on_each_pair's_order": {"agree": 1, "disagree": 0}, "mean_difference": 0.185, "mean_absolute_difference_as_percent_of_the_mean_size": 15.1, "mean_absolute_difference_in_changes_between_members_as_percent_of_their_mean_size": 51.5}, "ωB97M-V on a cluster against r²SCAN+rVV10": {"on_each_member's_sign": {"agree": 2, "disagree": 0}, "on_each_pair's_order": {"agree": 1, "disagree": 0}, "mean_difference": 0.085, "mean_absolute_difference_as_percent_of_the_mean_size": 7.8, "mean_absolute_difference_in_changes_between_members_as_percent_of_their_mean_size": 57.6}}}, {"quantity": "the largest rise on the whole way from the reactants to the products, any desorption included, in eV", "methods_and_checks": ["Plane-wave PAW DFT on slabs in VASP 6.6.1, with no zero-point terms. A learned potential proposed the structures, r²SCAN+rVV10 converged them, and any other method is a single point on those. Where 17 saddles from the same search were set against experiments, mostly for small molecules on silicon and metals, r²SCAN+rVV10's energy from the gas was off by 0.38 eV on average (70% of their mean size), and too low in 16. Against seven measured activation energies of eliminations from silanes, halodisilanes and germanes in the gas, r²SCAN+rVV10 with zero-point terms was off by 0.18 eV on average (8%), and missed our mark on the changes between like reactions (0.28 eV off, or about 100% of their mean size). On those molecules ωB97M-V (7%) and CCSD(T) (5%) met our marks. The highest step of one atom's removal didn't predict the measured activation energies of eight whole etches of Si and SiO₂, and missed our mark. Three of those, all by halogens or their atoms, had a stage for which no path to a stable product was found, and the other five were off by 0.8 eV on average (about 80%). These checks, and any counts of repeated searches, are from calculations in our DFT code, another code. The quickest 26 of 28 steps that were searched afresh in both codes had the same sort of outcome, though in one a search found only a part of the path. Their r²SCAN+rVV10 barriers and other energies differed by a mean 0.018 eV (under 2%), and by at most 0.05 eV but for two reaction energies (0.13 and 0.28 eV), whose searches probably found different products. The other 2 weren't compared. RPBE has no dispersion term, so can put a state that dispersion binds, as it does a large adsorbed molecule, far too high. The methods' agreement is therefore also counted without it. A value “on a cluster” is a hybrid's on the slab, corrected to the named method on a cluster that is cut from it, and so isn't independent of that hybrid's."], "members": [{"member": "to *N (a back bond)", "note": "Its own record lists a doubt.", "r²SCAN+rVV10": 1.39, "CCSD(T) on a cluster": 1.63, "HSE06-D3(BJ)": 1.53, "rev-vdW-DF2": 1.33, "RPBE": 1.49, "ωB97M-V on a cluster": 1.57}, {"member": "to *NH (a back bond)", "note": "Its own record lists a doubt. The bond may stay as a dative one, so this is an addition across it.", "r²SCAN+rVV10": 1.06, "CCSD(T) on a cluster": 1.14, "HSE06-D3(BJ)": 1.18, "rev-vdW-DF2": 1.04, "RPBE": 1.33, "ωB97M-V on a cluster": 1.05}], "agreement": {"margin": 0.03, "all methods but CCSD(T) on a cluster and RPBE and ωB97M-V on a cluster": {"on_each_member's_sign": {"agree": 2, "disagree": 0}, "on_each_pair's_order": {"agree": 1, "disagree": 0}}, "all methods": {"on_each_member's_sign": {"agree": 2, "disagree": 0}, "on_each_pair's_order": {"agree": 1, "disagree": 0}}, "HSE06-D3(BJ) against r²SCAN+rVV10": {"on_each_member's_sign": {"agree": 2, "disagree": 0}, "on_each_pair's_order": {"agree": 1, "disagree": 0}, "mean_difference": 0.13, "mean_absolute_difference_as_percent_of_the_mean_size": 10.6, "mean_absolute_difference_in_changes_between_members_as_percent_of_their_mean_size": 6.1}, "rev-vdW-DF2 against r²SCAN+rVV10": {"on_each_member's_sign": {"agree": 2, "disagree": 0}, "on_each_pair's_order": {"agree": 1, "disagree": 0}, "mean_difference": -0.04, "mean_absolute_difference_as_percent_of_the_mean_size": 3.3, "mean_absolute_difference_in_changes_between_members_as_percent_of_their_mean_size": 12.1}, "CCSD(T) on a cluster against r²SCAN+rVV10": {"on_each_member's_sign": {"agree": 2, "disagree": 0}, "on_each_pair's_order": {"agree": 1, "disagree": 0}, "mean_difference": 0.16, "mean_absolute_difference_as_percent_of_the_mean_size": 13.1, "mean_absolute_difference_in_changes_between_members_as_percent_of_their_mean_size": 48.5}, "RPBE against r²SCAN+rVV10": {"on_each_member's_sign": {"agree": 2, "disagree": 0}, "on_each_pair's_order": {"agree": 1, "disagree": 0}, "mean_difference": 0.185, "mean_absolute_difference_as_percent_of_the_mean_size": 15.1, "mean_absolute_difference_in_changes_between_members_as_percent_of_their_mean_size": 51.5}, "ωB97M-V on a cluster against r²SCAN+rVV10": {"on_each_member's_sign": {"agree": 2, "disagree": 0}, "on_each_pair's_order": {"agree": 1, "disagree": 0}, "mean_difference": 0.085, "mean_absolute_difference_as_percent_of_the_mean_size": 7.8, "mean_absolute_difference_in_changes_between_members_as_percent_of_their_mean_size": 57.6}}}, {"quantity": "the saddle's energy from the gas, in eV", "methods_and_checks": ["Plane-wave PAW DFT on slabs in VASP 6.6.1, with no zero-point terms. A learned potential proposed the structures, r²SCAN+rVV10 converged them, and any other method is a single point on those. Where 17 saddles from the same search were set against experiments, mostly for small molecules on silicon and metals, r²SCAN+rVV10's energy from the gas was off by 0.38 eV on average (70% of their mean size), and too low in 16. Against seven measured activation energies of eliminations from silanes, halodisilanes and germanes in the gas, r²SCAN+rVV10 with zero-point terms was off by 0.18 eV on average (8%), and missed our mark on the changes between like reactions (0.28 eV off, or about 100% of their mean size). On those molecules ωB97M-V (7%) and CCSD(T) (5%) met our marks. The highest step of one atom's removal didn't predict the measured activation energies of eight whole etches of Si and SiO₂, and missed our mark. Three of those, all by halogens or their atoms, had a stage for which no path to a stable product was found, and the other five were off by 0.8 eV on average (about 80%). These checks, and any counts of repeated searches, are from calculations in our DFT code, another code. The quickest 26 of 28 steps that were searched afresh in both codes had the same sort of outcome, though in one a search found only a part of the path. Their r²SCAN+rVV10 barriers and other energies differed by a mean 0.018 eV (under 2%), and by at most 0.05 eV but for two reaction energies (0.13 and 0.28 eV), whose searches probably found different products. The other 2 weren't compared. RPBE has no dispersion term, so can put a state that dispersion binds, as it does a large adsorbed molecule, far too high. The methods' agreement is therefore also counted without it. A value “on a cluster” is a hybrid's on the slab, corrected to the named method on a cluster that is cut from it, and so isn't independent of that hybrid's."], "members": [{"member": "to *N (a back bond)", "note": "Its own record lists a doubt.", "r²SCAN+rVV10": 0.8, "CCSD(T) on a cluster": 1.17, "HSE06-D3(BJ)": 1.01, "rev-vdW-DF2": 0.79, "RPBE": 1.22, "ωB97M-V on a cluster": 1.07}, {"member": "to *NH (a back bond)", "note": "Its own record lists a doubt. The bond may stay as a dative one, so this is an addition across it.", "r²SCAN+rVV10": 0.47, "CCSD(T) on a cluster": 0.75, "HSE06-D3(BJ)": 0.69, "rev-vdW-DF2": 0.53, "RPBE": 1.12, "ωB97M-V on a cluster": 0.62}], "agreement": {"margin": 0.03, "all methods but CCSD(T) on a cluster and RPBE and ωB97M-V on a cluster": {"on_each_member's_sign": {"agree": 2, "disagree": 0}, "on_each_pair's_order": {"agree": 1, "disagree": 0}}, "all methods": {"on_each_member's_sign": {"agree": 2, "disagree": 0}, "on_each_pair's_order": {"agree": 1, "disagree": 0}}, "HSE06-D3(BJ) against r²SCAN+rVV10": {"on_each_member's_sign": {"agree": 2, "disagree": 0}, "on_each_pair's_order": {"agree": 1, "disagree": 0}, "mean_difference": 0.215, "mean_absolute_difference_as_percent_of_the_mean_size": 33.9, "mean_absolute_difference_in_changes_between_members_as_percent_of_their_mean_size": 3.0}, "rev-vdW-DF2 against r²SCAN+rVV10": {"on_each_member's_sign": {"agree": 2, "disagree": 0}, "on_each_pair's_order": {"agree": 1, "disagree": 0}, "mean_difference": 0.025, "mean_absolute_difference_as_percent_of_the_mean_size": 5.5, "mean_absolute_difference_in_changes_between_members_as_percent_of_their_mean_size": 21.2}, "CCSD(T) on a cluster against r²SCAN+rVV10": {"on_each_member's_sign": {"agree": 2, "disagree": 0}, "on_each_pair's_order": {"agree": 1, "disagree": 0}, "mean_difference": 0.325, "mean_absolute_difference_as_percent_of_the_mean_size": 51.2, "mean_absolute_difference_in_changes_between_members_as_percent_of_their_mean_size": 27.3}, "RPBE against r²SCAN+rVV10": {"on_each_member's_sign": {"agree": 2, "disagree": 0}, "on_each_pair's_order": {"agree": 1, "disagree": 0}, "mean_difference": 0.535, "mean_absolute_difference_as_percent_of_the_mean_size": 84.3, "mean_absolute_difference_in_changes_between_members_as_percent_of_their_mean_size": 69.7}, "ωB97M-V on a cluster against r²SCAN+rVV10": {"on_each_member's_sign": {"agree": 2, "disagree": 0}, "on_each_pair's_order": {"agree": 1, "disagree": 0}, "mean_difference": 0.21, "mean_absolute_difference_as_percent_of_the_mean_size": 33.1, "mean_absolute_difference_in_changes_between_members_as_percent_of_their_mean_size": 36.4}}}, {"quantity": "the adsorption energy, in eV", "methods_and_checks": ["Plane-wave PAW DFT on slabs in VASP 6.6.1, with no zero-point terms. A learned potential proposed the structures, r²SCAN+rVV10 converged them, and any other method is a single point on those. Where 17 saddles from the same search were set against experiments, mostly for small molecules on silicon and metals, r²SCAN+rVV10's energy from the gas was off by 0.38 eV on average (70% of their mean size), and too low in 16. Against seven measured activation energies of eliminations from silanes, halodisilanes and germanes in the gas, r²SCAN+rVV10 with zero-point terms was off by 0.18 eV on average (8%), and missed our mark on the changes between like reactions (0.28 eV off, or about 100% of their mean size). On those molecules ωB97M-V (7%) and CCSD(T) (5%) met our marks. The highest step of one atom's removal didn't predict the measured activation energies of eight whole etches of Si and SiO₂, and missed our mark. Three of those, all by halogens or their atoms, had a stage for which no path to a stable product was found, and the other five were off by 0.8 eV on average (about 80%). These checks, and any counts of repeated searches, are from calculations in our DFT code, another code. The quickest 26 of 28 steps that were searched afresh in both codes had the same sort of outcome, though in one a search found only a part of the path. Their r²SCAN+rVV10 barriers and other energies differed by a mean 0.018 eV (under 2%), and by at most 0.05 eV but for two reaction energies (0.13 and 0.28 eV), whose searches probably found different products. The other 2 weren't compared. RPBE has no dispersion term, so can put a state that dispersion binds, as it does a large adsorbed molecule, far too high. The methods' agreement is therefore also counted without it. A value “on a cluster” is a hybrid's on the slab, corrected to the named method on a cluster that is cut from it, and so isn't independent of that hybrid's."], "members": [{"member": "to *N (a back bond)", "note": "Its own record lists a doubt.", "r²SCAN+rVV10": -0.59, "CCSD(T) on a cluster": -0.46, "HSE06-D3(BJ)": -0.52, "rev-vdW-DF2": -0.54, "RPBE": -0.27, "ωB97M-V on a cluster": -0.5}, {"member": "to *NH (a back bond)", "note": "Its own record lists a doubt. The bond may stay as a dative one, so this is an addition across it.", "r²SCAN+rVV10": -0.59, "CCSD(T) on a cluster": -0.39, "HSE06-D3(BJ)": -0.49, "rev-vdW-DF2": -0.51, "RPBE": -0.21, "ωB97M-V on a cluster": -0.43}], "agreement": {"margin": 0.03, "all methods but CCSD(T) on a cluster and RPBE and ωB97M-V on a cluster": {"on_each_member's_sign": {"agree": 2, "disagree": 0}, "on_each_pair's_order": {"agree": 0, "disagree": 0, "too_close_to_tell": 1}}, "all methods": {"on_each_member's_sign": {"agree": 2, "disagree": 0}, "on_each_pair's_order": {"agree": 0, "disagree": 0, "too_close_to_tell": 1}}, "HSE06-D3(BJ) against r²SCAN+rVV10": {"on_each_member's_sign": {"agree": 2, "disagree": 0}, "on_each_pair's_order": {"agree": 0, "disagree": 0, "too_close_to_tell": 1}, "mean_difference": 0.085, "mean_absolute_difference_as_percent_of_the_mean_size": 14.4, "mean_absolute_difference_in_changes_between_members_as_percent_of_their_mean_size": null}, "rev-vdW-DF2 against r²SCAN+rVV10": {"on_each_member's_sign": {"agree": 2, "disagree": 0}, "on_each_pair's_order": {"agree": 0, "disagree": 0, "too_close_to_tell": 1}, "mean_difference": 0.065, "mean_absolute_difference_as_percent_of_the_mean_size": 11.0, "mean_absolute_difference_in_changes_between_members_as_percent_of_their_mean_size": null}, "CCSD(T) on a cluster against r²SCAN+rVV10": {"on_each_member's_sign": {"agree": 2, "disagree": 0}, "on_each_pair's_order": {"agree": 0, "disagree": 0, "too_close_to_tell": 1}, "mean_difference": 0.165, "mean_absolute_difference_as_percent_of_the_mean_size": 28.0, "mean_absolute_difference_in_changes_between_members_as_percent_of_their_mean_size": null}, "RPBE against r²SCAN+rVV10": {"on_each_member's_sign": {"agree": 2, "disagree": 0}, "on_each_pair's_order": {"agree": 0, "disagree": 0, "too_close_to_tell": 1}, "mean_difference": 0.35, "mean_absolute_difference_as_percent_of_the_mean_size": 59.3, "mean_absolute_difference_in_changes_between_members_as_percent_of_their_mean_size": null}, "ωB97M-V on a cluster against r²SCAN+rVV10": {"on_each_member's_sign": {"agree": 2, "disagree": 0}, "on_each_pair's_order": {"agree": 0, "disagree": 0, "too_close_to_tell": 1}, "mean_difference": 0.125, "mean_absolute_difference_as_percent_of_the_mean_size": 21.2, "mean_absolute_difference_in_changes_between_members_as_percent_of_their_mean_size": null}}}, {"quantity": "the reaction energy, in eV", "methods_and_checks": ["Plane-wave PAW DFT on slabs in VASP 6.6.1, with no zero-point terms. A learned potential proposed the structures, r²SCAN+rVV10 converged them, and any other method is a single point on those. Where 17 saddles from the same search were set against experiments, mostly for small molecules on silicon and metals, r²SCAN+rVV10's energy from the gas was off by 0.38 eV on average (70% of their mean size), and too low in 16. Against seven measured activation energies of eliminations from silanes, halodisilanes and germanes in the gas, r²SCAN+rVV10 with zero-point terms was off by 0.18 eV on average (8%), and missed our mark on the changes between like reactions (0.28 eV off, or about 100% of their mean size). On those molecules ωB97M-V (7%) and CCSD(T) (5%) met our marks. The highest step of one atom's removal didn't predict the measured activation energies of eight whole etches of Si and SiO₂, and missed our mark. Three of those, all by halogens or their atoms, had a stage for which no path to a stable product was found, and the other five were off by 0.8 eV on average (about 80%). These checks, and any counts of repeated searches, are from calculations in our DFT code, another code. The quickest 26 of 28 steps that were searched afresh in both codes had the same sort of outcome, though in one a search found only a part of the path. Their r²SCAN+rVV10 barriers and other energies differed by a mean 0.018 eV (under 2%), and by at most 0.05 eV but for two reaction energies (0.13 and 0.28 eV), whose searches probably found different products. The other 2 weren't compared. RPBE has no dispersion term, so can put a state that dispersion binds, as it does a large adsorbed molecule, far too high. The methods' agreement is therefore also counted without it. A value “on a cluster” is a hybrid's on the slab, corrected to the named method on a cluster that is cut from it, and so isn't independent of that hybrid's."], "members": [{"member": "to *N (a back bond)", "note": "Its own record lists a doubt. It's to the lowest product found, which is at another bond or site than the path. The path's own is +0.05 eV in r²SCAN+rVV10.", "r²SCAN+rVV10": -0.35, "HSE06-D3(BJ)": -0.16, "rev-vdW-DF2": -0.2, "RPBE": 0.01}, {"member": "to *NH (a back bond)", "note": "Its own record lists a doubt. The bond may stay as a dative one, so this is an addition across it. It's to the lowest product found. The path's own is +0.33 eV in r²SCAN+rVV10. ", "r²SCAN+rVV10": 0.21, "HSE06-D3(BJ)": 0.4, "rev-vdW-DF2": 0.3, "RPBE": 0.84}], "agreement": {"margin": 0.03, "all methods but RPBE": {"on_each_member's_sign": {"agree": 2, "disagree": 0}, "on_each_pair's_order": {"agree": 1, "disagree": 0}}, "all methods": {"on_each_member's_sign": {"agree": 1, "disagree": 0, "too_close_to_tell": 1}, "on_each_pair's_order": {"agree": 1, "disagree": 0}}, "HSE06-D3(BJ) against r²SCAN+rVV10": {"on_each_member's_sign": {"agree": 2, "disagree": 0}, "on_each_pair's_order": {"agree": 1, "disagree": 0}, "mean_difference": 0.19, "mean_absolute_difference_as_percent_of_the_mean_size": 67.9, "mean_absolute_difference_in_changes_between_members_as_percent_of_their_mean_size": 0.0}, "rev-vdW-DF2 against r²SCAN+rVV10": {"on_each_member's_sign": {"agree": 2, "disagree": 0}, "on_each_pair's_order": {"agree": 1, "disagree": 0}, "mean_difference": 0.12, "mean_absolute_difference_as_percent_of_the_mean_size": 42.9, "mean_absolute_difference_in_changes_between_members_as_percent_of_their_mean_size": 10.7}, "RPBE against r²SCAN+rVV10": {"on_each_member's_sign": {"agree": 1, "disagree": 0, "too_close_to_tell": 1}, "on_each_pair's_order": {"agree": 1, "disagree": 0}, "mean_difference": 0.495, "mean_absolute_difference_as_percent_of_the_mean_size": 176.8, "mean_absolute_difference_in_changes_between_members_as_percent_of_their_mean_size": 48.2}}}]}